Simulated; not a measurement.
{"layers_of": "Cp", "formula": "C5H5", "series": "Only the coverage changes.", "abbreviations": {"Cp": "cyclopentadienyl, C5H5"}, "face": "Ni₂Al₃(10-11)", "about": "Part of a network of reactions for the thermal atomic layer deposition of Ni2Al3 on itself. The slab was cut from the crystal at rev-vdW-DF2's lattice (a = 4.023, c = 4.895 Å), and is 8.5 Å thick, with its lowest 56% of atoms held and Al outermost. In rev-vdW-DF2 it had the lowest surface energy of 27 endings of 9 low-index faces that aren't polar, each in its smallest cell, at chemical potentials midway between those of the film's equilibria with its two neighbouring solids. In rev-vdW-DF2's tests of this slab with Cl, CO and an adatom, a finer k-mesh than the energies' moved an energy of adsorption by up to 0.01 eV (0.9%), a wider cell (where the site was the same) by 0.01 eV (0.9%), and more held layers by 0.04 eV (2.9%), where the percentages are of those energies' mean size.", "method": "Plane-wave PAW DFT in our DFT code. rev-vdW-DF2 made the structures and vibrations, from starts that learned potentials proposed, and r²SCAN+rVV10, optB88-vdW and RPBE are single points on those structures. optB88-vdW is close kin to rev-vdW-DF2, so their agreement shows little. RPBE has no dispersion, so it binds large fragments too weakly, to the slab and to each other. A star marks what is adsorbed. Energies are electronic, with no zero-point energy unless they say so. PET-MAD ran with D3 dispersion. The slab is Al96Ni48, with its lowest 80 atoms held, in a cell of 1.93 nm² by 27.5 Å, with a dipole correction. Its k-mesh is 2×2 shifted for structures and 3×3 for energies, which are extrapolated from a Gaussian smearing of 0.2 eV. Each energy had a search for lower electronic states. rev-vdW-DF2's also tested for a magnet, and the other methods have spin only where it found one. Each layer is the lowest that was found with every copy whole and touching the slab, and with no atom of the slab over about 1.8 Å from its site. It has to repeat with the cell, so an order that doesn't fit is missed. Copies may not come within bonding distance, of about 1.25 single bonds, except by metal, Si or B atoms, or as bare P. Nothing here tests a layer against breaking up, or against a compound of the film. The cell holds only a few copies, and some counts can't pack evenly in it. So where the binding jumps, and by how much, depends on the cell as well as on the ligand. ", "known_errors": ["Against 9 binding energies of H, O and small molecules on Ru, Rh and Ir, derived from measurements, the mean absolute error was 0.33 eV (29% of the mean size) in rev-vdW-DF2, 0.49 (43%) in r²SCAN+rVV10, 0.33 (29%) in optB88-vdW and 0.29 (25%) in RPBE. In rev-vdW-DF2, all of them were too strong. RPBE's error is mostly that of NH₃ and two alkanes, which it binds too weakly or not at all. In rev-vdW-DF2, 7 differences between them of over 0.2 eV (0.61 on average) were 25% off, and 100% had the right sign. So rev-vdW-DF2 missed our pass mark (0.2 eV and 25%, with differences under 50% off and 85% right in sign). Trends between faces are barely tested. No measured case had a halogen, a precursor or a large ligand, or was on Mo or a compound.", "Against the 7 densest layers seen in vacuum on Ru and Rh, the mean absolute error was 0.10 of a layer (17% of the mean size) in rev-vdW-DF2, 0.14 (23%) in r²SCAN+rVV10, 0.10 (17%) in optB88-vdW and 0.08 (14%) in RPBE. Ours end where one more molecule binds by under 30 kT, partly at assumed temperatures, and Cl's and Br's were 56% and 31% too dense in rev-vdW-DF2, though slow sticking may limit the measured ones. Against 2 measured falls of binding with coverage on Ru, the mean absolute error was 0.18 eV (41% of the mean size) in rev-vdW-DF2, 0.15 (34%) in r²SCAN+rVV10, 0.18 (40%) in optB88-vdW and 0.07 (16%) in RPBE. So rev-vdW-DF2 met our pass mark (20% in the layers, and 0.2 eV and 50% in the falls). No measured case was of a large ligand, or on Mo or a compound.", "For 42 random fragments and faces, a search twice as long from another seed differed by 0.010 eV a copy on average over 216 counts (4% of their mean change with coverage), and 0.24 at worst, where no atom of the slab had moved by over 0.8 Å. Where one had, it was 0.037 eV a copy on average over 69 counts (11% of their mean change with coverage), and 0.23 at worst.", "In 54 random cases with no spin in the narrower cells, VASP's r²SCAN+rVV10 gave the changes in a copy's mean energy with coverage within 0.011 eV of this program's on average (2.4% of their mean size), and 0.05 eV at worst."], "search": "At each count the learned potential PET-MAD began 48 to 128 relaxations, of ordered and random arrangements and of changes to the lowest. Another learned potential also ranked the lowest, with short anneals. DFT relaxed up to 5 of each count, and a lower one may exist.", "reaction": "5 CH4(g) → (Cp)* + 7.5 H2(g)", "how_to_read": "A further copy's energy is the mean for those added since the row before. Structures have z from the clean slab's highest atom, and leave out H. Distances between copies leave out H.", "clean_face_in_rev-vdW-DF2": {"sides_Å": [[14.46, 0.0], [-5.51, 13.37]], "repeats_of_its_smallest_cell": 8, "work_function_eV": 3.88, "highest_atoms_Å": "Ni 13.11 0.91 -1.29; Ni 7.00 2.58 -1.29; Ni 0.88 4.25 -1.29; Ni 9.23 5.92 -1.29; Ni 3.12 7.59 -1.29; Ni -2.99 9.26 -1.28; Ni 5.36 10.94 -1.29; Ni -0.75 12.61 -1.29; Ni 9.63 3.23 -1.21; Ni 3.52 4.90 -1.21; Ni -2.59 6.58 -1.21; Ni 5.76 8.25 -1.21; Ni -0.35 9.92 -1.21; Ni 8.00 11.59 -1.21; Ni 1.89 13.26 -1.21; Ni 1.28 1.56 -1.21; Al 11.39 2.06 0.00; Al 5.28 3.73 0.00; Al -0.84 5.39 0.00; Al 7.52 7.07 0.00; Al 1.41 8.75 0.00; Al 9.76 10.42 0.00; Al 3.64 12.09 0.00; Al 3.04 0.38 0.00; Al 11.02 4.72 -0.05; Al 4.92 6.39 -0.05; Al -1.19 8.06 -0.06; Al 7.16 9.73 -0.06; Al 1.04 11.41 -0.05; Al -5.07 13.08 -0.05; Al 8.79 1.38 -0.06; Al 2.68 3.05 -0.06; Al -0.49 2.75 0.00; Al 7.86 4.42 -0.01; Al 1.74 6.10 -0.01; Al 10.09 7.77 -0.01; Al 3.98 9.44 -0.01; Al -2.13 11.11 0.00; Al 6.22 12.78 -0.01; Al 5.61 1.08 -0.01"}, "layers": [{"copies": 1, "per_nm²": 0.5, "each_further_copy_eV": {"rev-vdW-DF2": 4.32, "r²SCAN+rVV10": 5.03, "optB88-vdW": 4.24, "RPBE": 5.77, "range": "1.53 eV, 32% of their mean size (0.79 eV without RPBE)", "signs": "agree"}, "in_rev-vdW-DF2": {"copies_by_their_bonds": {"C to 1 Al (×3)": 1}, "bonds_to_the_slab_Å": {"C–Al": "2.04 to 2.07"}, "mean_bader_charge_e": -1.92, "work_function_eV": 3.84, "largest_move_of_a_slab_atom_Å": 0.36, "structure_Å": "C 4.67 12.22 2.44; C 6.09 11.94 2.09; C 6.18 10.39 2.03; C 4.71 9.88 2.09; C 3.91 11.08 2.44"}}, {"copies": 2, "per_nm²": 1.0, "each_further_copy_eV": {"rev-vdW-DF2": 4.48, "r²SCAN+rVV10": 5.22, "optB88-vdW": 4.39, "RPBE": 5.93, "range": "1.54 eV, 31% of their mean size (0.83 eV without RPBE)", "signs": "agree"}, "mean_of_all_copies_eV": {"rev-vdW-DF2": 4.4, "r²SCAN+rVV10": 5.12, "optB88-vdW": 4.32, "RPBE": 5.85}, "in_rev-vdW-DF2": {"copies_by_their_bonds": {"C to 1 Al (×3)": 2}, "bonds_to_the_slab_Å": {"C–Al": "2.04 to 2.08"}, "to_the_nearest_other_copy_Å": "5.56", "mean_bader_charge_e": -1.93, "work_function_eV": 3.82, "largest_move_of_a_slab_atom_Å": 0.37, "structure_Å": "C 4.66 12.24 2.43; C 6.07 11.96 2.08; C 6.16 10.40 2.03; C 4.68 9.90 2.08; C 3.89 11.10 2.43; C 0.17 5.55 2.43; C 1.59 5.27 2.08; C 1.68 3.71 2.03; C 0.21 3.21 2.08; C -0.59 4.40 2.43"}}, {"copies": 3, "per_nm²": 1.6, "each_further_copy_eV": {"rev-vdW-DF2": 4.59, "r²SCAN+rVV10": 5.39, "optB88-vdW": 4.5, "RPBE": 6.1, "range": "1.60 eV, 31% of their mean size (0.89 eV without RPBE)", "signs": "agree"}, "mean_of_all_copies_eV": {"rev-vdW-DF2": 4.47, "r²SCAN+rVV10": 5.21, "optB88-vdW": 4.38, "RPBE": 5.93}, "in_rev-vdW-DF2": {"copies_by_their_bonds": {"C to 1 Al (×3)": 3}, "bonds_to_the_slab_Å": {"C–Al": "2.04 to 2.08"}, "to_the_nearest_other_copy_Å": "4.03 to 4.07", "mean_bader_charge_e": -1.89, "work_function_eV": 3.86, "largest_move_of_a_slab_atom_Å": 0.37, "structure_Å": "C 4.65 12.21 2.42; C 6.06 11.97 2.05; C 6.21 10.43 2.01; C 4.76 9.87 2.11; C 3.92 11.04 2.44; C 7.81 6.10 2.43; C 8.56 4.89 2.06; C 10.05 5.34 2.02; C 10.01 6.89 2.10; C 8.60 7.22 2.44; C -1.50 13.90 2.42; C -0.08 13.62 2.08; C 0.01 12.07 2.01; C -1.46 11.56 2.06; C -2.26 12.75 2.42"}}, {"copies": 4, "per_nm²": 2.1, "each_further_copy_eV": {"rev-vdW-DF2": 4.67, "r²SCAN+rVV10": 5.32, "optB88-vdW": 4.6, "RPBE": 5.93, "range": "1.33 eV, 26% of their mean size (0.72 eV without RPBE)", "signs": "agree"}, "mean_of_all_copies_eV": {"rev-vdW-DF2": 4.52, "r²SCAN+rVV10": 5.24, "optB88-vdW": 4.43, "RPBE": 5.93}, "in_rev-vdW-DF2": {"copies_by_their_bonds": {"C to 1 Al (×3)": 2, "C to 1 Al (×2)": 2}, "bonds_to_the_slab_Å": {"C–Al": "2.04 to 2.38"}, "to_the_nearest_other_copy_Å": "3.99 to 4.17", "mean_bader_charge_e": -1.34, "work_function_eV": 3.73, "largest_move_of_a_slab_atom_Å": 0.35, "structure_Å": "C 4.64 12.19 2.43; C 6.05 11.97 2.06; C 6.20 10.41 2.02; C 4.75 9.86 2.11; C 3.91 11.03 2.45; C -2.20 12.76 2.46; C -1.45 11.55 2.06; C 0.04 12.01 2.01; C 0.00 13.57 2.11; C -1.41 13.88 2.48; C 1.93 5.49 2.28; C 2.36 4.09 2.31; C 1.23 3.31 2.66; C 0.12 4.17 2.83; C 0.55 5.49 2.66; C 8.45 5.94 2.81; C 9.13 7.17 2.69; C 10.48 6.93 2.33; C 10.65 5.48 2.29; C 9.39 4.91 2.61"}}, {"copies": 5, "per_nm²": 2.6, "each_further_copy_eV": {"rev-vdW-DF2": 5.2, "r²SCAN+rVV10": 5.82, "optB88-vdW": 5.07, "RPBE": 7.11, "range": "2.04 eV, 35% of their mean size (0.75 eV without RPBE)", "signs": "agree"}, "mean_of_all_copies_eV": {"rev-vdW-DF2": 4.65, "r²SCAN+rVV10": 5.36, "optB88-vdW": 4.56, "RPBE": 6.17}, "in_rev-vdW-DF2": {"copies_by_their_bonds": {"C to 1 Al (×3)": 2, "C to 1 Al (×2)": 2, "C to 1 Al": 1}, "bonds_to_the_slab_Å": {"C–Al": "2.04 to 2.50"}, "to_the_nearest_other_copy_Å": "3.44 to 3.86", "mean_bader_charge_e": -1.23, "work_function_eV": 3.81, "largest_move_of_a_slab_atom_Å": 0.34, "structure_Å": "C 5.35 2.57 2.42; C 4.23 3.34 2.43; C 3.04 2.59 1.97; C 3.51 1.10 1.88; C 5.07 1.19 1.95; C 2.47 8.84 2.50; C 3.87 8.58 2.09; C 3.98 7.03 2.02; C 2.51 6.51 2.10; C 1.72 7.69 2.50; C 12.06 -0.40 2.35; C 13.44 -0.79 2.37; C 14.23 0.36 2.51; C 13.35 1.48 2.68; C 12.04 1.02 2.61; C 7.94 5.22 2.70; C 8.77 6.34 2.92; C 10.11 5.95 2.72; C 10.14 4.59 2.31; C 8.75 4.13 2.28; C -2.02 8.64 2.65; C -3.32 9.22 2.86; C -3.21 10.59 2.70; C -1.85 10.92 2.33; C -1.12 9.68 2.39"}}, {"copies": 6, "per_nm²": 3.1, "each_further_copy_eV": {"rev-vdW-DF2": 5.25, "r²SCAN+rVV10": 5.99, "optB88-vdW": 5.16, "RPBE": 6.81, "range": "1.65 eV, 28% of their mean size (0.83 eV without RPBE)", "signs": "agree"}, "mean_of_all_copies_eV": {"rev-vdW-DF2": 4.75, "r²SCAN+rVV10": 5.46, "optB88-vdW": 4.66, "RPBE": 6.28}, "in_rev-vdW-DF2": {"copies_by_their_bonds": {"C to 1 Al (×2)": 4, "C to 1 Al (×3)": 1, "C to 1 Al": 1}, "bonds_to_the_slab_Å": {"C–Al": "2.06 to 2.41"}, "to_the_nearest_other_copy_Å": "3.33 to 3.60", "mean_bader_charge_e": -0.96, "work_function_eV": 3.77, "largest_move_of_a_slab_atom_Å": 0.31, "structure_Å": "C 4.39 10.16 2.00; C 5.79 9.85 2.32; C 6.59 10.97 2.35; C 5.82 12.19 2.04; C 4.33 11.72 1.95; C 4.21 6.02 2.35; C 2.84 5.49 2.27; C 2.06 6.23 3.19; C 2.87 7.21 3.80; C 4.17 7.06 3.32; C -1.84 10.14 2.35; C -0.80 11.08 2.58; C 0.43 10.37 2.69; C 0.15 9.01 2.57; C -1.24 8.82 2.33; C 10.17 7.48 2.30; C 10.71 6.15 2.47; C 9.66 5.28 2.78; C 8.45 6.05 2.88; C 8.76 7.38 2.62; C 5.92 2.59 2.70; C 5.68 1.21 2.39; C 6.94 0.56 2.32; C 7.96 1.55 2.44; C 7.29 2.79 2.74; C -0.41 1.78 2.32; C 0.66 2.63 2.66; C 1.82 1.83 2.89; C 1.46 0.49 2.73; C 0.08 0.41 2.33"}}, {"copies": 7, "per_nm²": 3.6, "each_further_copy_eV": {"rev-vdW-DF2": 6.37, "r²SCAN+rVV10": 7.15, "optB88-vdW": 6.14, "RPBE": 8.37, "range": "2.23 eV, 32% of their mean size (1.01 eV without RPBE)", "signs": "agree"}, "mean_of_all_copies_eV": {"rev-vdW-DF2": 4.98, "r²SCAN+rVV10": 5.7, "optB88-vdW": 4.87, "RPBE": 6.58}, "in_rev-vdW-DF2": {"copies_by_their_bonds": {"C to 1 Al": 3, "C to 1 Al (×3)": 2, "C to 1 Al (×2)": 1, "C to 1 Al (×4)": 1}, "bonds_to_the_slab_Å": {"C–Al": "2.03 to 2.46"}, "to_the_nearest_other_copy_Å": "3.18 to 3.41", "mean_bader_charge_e": -1.25, "work_function_eV": 4.12, "largest_move_of_a_slab_atom_Å": 0.37, "structure_Å": "C 2.77 4.70 2.34; C 2.06 5.95 2.26; C 0.70 5.66 2.68; C 0.58 4.29 2.89; C 1.86 3.68 2.67; C 7.58 3.58 2.03; C 6.17 3.80 2.40; C 5.47 2.62 2.44; C 6.32 1.48 2.07; C 7.75 2.04 2.00; C 12.52 -0.64 2.23; C 13.95 -0.34 2.29; C 14.06 0.99 2.75; C 12.77 1.52 2.97; C 11.83 0.52 2.70; C -1.56 9.92 3.10; C -2.21 10.99 2.32; C -1.82 12.23 3.02; C -0.99 11.92 4.06; C -0.82 10.49 4.11; C 2.76 11.75 2.31; C 3.84 10.92 2.40; C 3.52 9.56 1.96; C 1.97 9.51 1.86; C 1.56 11.01 1.86; C 7.39 7.96 2.24; C 8.61 7.33 2.32; C 9.71 8.23 1.95; C 9.09 9.64 1.83; C 7.55 9.41 1.91; C 11.68 5.97 3.00; C 11.08 6.03 4.23; C 10.33 4.81 4.42; C 10.49 4.01 3.32; C 11.32 4.72 2.33"}}, {"copies": 8, "per_nm²": 4.1, "each_further_copy_eV": {"rev-vdW-DF2": 6.63, "r²SCAN+rVV10": 7.33, "optB88-vdW": 6.44, "RPBE": 8.12, "range": "1.68 eV, 24% of their mean size (0.89 eV without RPBE)", "signs": "agree"}, "mean_of_all_copies_eV": {"rev-vdW-DF2": 5.19, "r²SCAN+rVV10": 5.91, "optB88-vdW": 5.07, "RPBE": 6.77}, "in_rev-vdW-DF2": {"copies_by_their_bonds": {"C to 1 Al": 6, "C to 1 Al (×4)": 2}, "bonds_to_the_slab_Å": {"C–Al": "2.01 to 2.50"}, "to_the_nearest_other_copy_Å": "3.10 to 3.42", "mean_bader_charge_e": -1.03, "work_function_eV": 4.22, "largest_move_of_a_slab_atom_Å": 0.43, "structure_Å": "C 4.57 9.22 2.26; C 5.03 7.89 2.73; C 4.42 7.61 3.94; C 3.59 8.73 4.31; C 3.68 9.69 3.32; C 10.63 6.10 2.34; C 10.04 7.41 2.24; C 8.62 7.23 2.47; C 8.36 5.86 2.62; C 9.61 5.16 2.53; C -0.39 2.70 2.29; C 0.15 1.57 3.08; C -0.76 1.21 4.04; C -1.91 2.07 3.94; C -1.70 2.96 2.92; C -0.84 11.56 2.94; C -1.91 10.80 2.29; C -3.12 11.17 3.02; C -2.81 12.10 3.98; C -1.39 12.35 3.93; C 3.57 1.42 1.75; C 5.10 1.54 1.88; C 5.33 2.99 2.16; C 4.14 3.67 2.31; C 3.00 2.83 2.00; C 7.43 1.35 4.32; C 8.12 2.18 3.48; C 8.80 1.38 2.44; C 8.48 -0.01 2.83; C 7.65 -0.01 3.91; C 6.97 12.28 2.24; C 7.64 11.00 2.58; C 7.11 10.51 3.76; C 6.10 11.42 4.21; C 6.02 12.47 3.33; C 1.19 6.12 1.89; C -0.36 6.09 1.84; C -0.79 7.58 1.93; C 0.46 8.33 2.25; C 1.55 7.49 2.24"}}, {"copies": 10, "per_nm²": 5.2, "each_further_copy_eV": {"rev-vdW-DF2": 7.21, "r²SCAN+rVV10": 7.96, "optB88-vdW": 7.1, "RPBE": 9.44, "range": "2.34 eV, 30% of their mean size (0.86 eV without RPBE)", "signs": "agree"}, "mean_of_all_copies_eV": {"rev-vdW-DF2": 5.59, "r²SCAN+rVV10": 6.32, "optB88-vdW": 5.47, "RPBE": 7.3}, "in_rev-vdW-DF2": {"copies_by_their_bonds": {"C to 1 Al": 5, "C to 1 Al (×2)": 3, "C to 1 Al (×5)": 1, "C to 1 Al (×3)": 1}, "bonds_to_the_slab_Å": {"C–Al": "2.01 to 2.46"}, "to_the_nearest_other_copy_Å": "2.95 to 3.05", "mean_bader_charge_e": -0.97, "work_function_eV": 4.09, "largest_move_of_a_slab_atom_Å": 0.47, "structure_Å": "C 3.03 2.88 3.26; C 4.15 2.08 3.52; C 5.22 2.55 2.77; C 4.81 3.73 2.03; C 3.36 3.84 2.30; C -0.03 2.60 2.24; C 0.47 1.32 2.77; C -0.13 1.08 3.98; C -1.02 2.17 4.29; C -0.95 3.08 3.27; C -2.14 12.51 2.66; C -2.10 11.16 2.11; C -3.00 10.38 2.95; C -3.52 11.20 3.93; C -2.98 12.52 3.75; C 1.10 11.53 2.42; C 1.22 12.92 2.89; C 0.76 13.02 4.18; C 0.35 11.71 4.61; C 0.55 10.82 3.59; C 7.53 5.78 2.81; C 8.11 4.53 2.32; C 7.95 3.61 3.45; C 7.27 4.23 4.46; C 6.99 5.58 4.07; C 10.99 -0.84 2.09; C 9.57 -0.59 1.77; C 9.42 0.95 1.80; C 10.86 1.49 1.83; C 11.70 0.34 2.16; C 8.04 11.13 2.94; C 7.70 9.80 2.41; C 7.01 9.14 3.53; C 6.87 10.02 4.56; C 7.51 11.27 4.19; C -0.66 6.88 2.91; C 0.43 6.08 2.80; C 1.40 6.66 1.87; C 0.95 8.11 1.69; C -0.54 8.05 2.02; C 11.16 5.58 2.18; C 10.73 7.01 2.15; C 10.10 7.26 3.41; C 10.13 6.10 4.19; C 10.77 5.09 3.48; C 4.39 8.85 2.15; C 4.69 7.39 2.21; C 4.05 6.92 3.40; C 3.39 7.98 4.04; C 3.60 9.14 3.30"}}, {"copies": 12, "per_nm²": 6.2, "each_further_copy_eV": {"rev-vdW-DF2": 9.56, "r²SCAN+rVV10": 10.35, "optB88-vdW": 9.51, "RPBE": 11.87, "range": "2.36 eV, 23% of their mean size (0.84 eV without RPBE)", "signs": "agree"}, "mean_of_all_copies_eV": {"rev-vdW-DF2": 6.25, "r²SCAN+rVV10": 6.99, "optB88-vdW": 6.15, "RPBE": 8.06}, "in_rev-vdW-DF2": {"copies_by_their_bonds": {"C to 1 Al (×2)": 6, "C to 1 Al": 6}, "bonds_to_the_slab_Å": {"C–Al": "2.09 to 2.30"}, "to_the_nearest_other_copy_Å": "2.77 to 2.91", "mean_bader_charge_e": -0.76, "work_function_eV": 3.85, "largest_move_of_a_slab_atom_Å": 0.4, "structure_Å": "C 3.12 3.52 2.17; C 4.60 3.68 2.12; C 5.07 3.31 3.41; C 4.00 2.99 4.24; C 2.81 3.10 3.50; C 1.29 -0.11 2.83; C 2.61 0.39 2.45; C 3.34 0.35 3.71; C 2.56 -0.16 4.71; C 1.28 -0.46 4.16; C 7.60 10.20 2.17; C 9.07 10.36 2.12; C 9.55 9.99 3.41; C 8.47 9.67 4.24; C 7.29 9.78 3.50; C 5.77 6.58 2.83; C 7.08 7.08 2.45; C 7.82 7.03 3.71; C 7.03 6.52 4.71; C 5.76 6.23 4.16; C -2.11 9.03 2.07; C -2.11 10.52 2.10; C -1.38 10.86 3.28; C -0.99 9.72 3.96; C -1.42 8.60 3.24; C 10.81 5.08 1.87; C 10.33 6.48 2.05; C 10.84 6.83 3.37; C 11.52 5.77 3.93; C 11.51 4.69 3.01; C 7.88 2.35 2.07; C 7.88 3.83 2.10; C 8.60 4.17 3.28; C 9.00 3.03 3.96; C 8.57 1.92 3.24; C 6.33 -1.60 1.87; C 5.86 -0.20 2.05; C 6.36 0.14 3.37; C 7.04 -0.92 3.93; C 7.04 -1.99 3.01; C 12.31 0.09 2.22; C 11.30 0.99 2.81; C 11.21 0.76 4.15; C 12.17 -0.26 4.51; C 12.82 -0.64 3.39; C 4.34 9.78 2.28; C 4.48 11.18 2.75; C 4.22 11.24 4.09; C 3.90 9.92 4.56; C 3.95 9.06 3.50; C 2.33 6.78 2.22; C 1.31 7.68 2.81; C 1.23 7.45 4.15; C 2.18 6.43 4.51; C 2.84 6.05 3.39; C -0.14 3.10 2.28; C 0.01 4.49 2.75; C -0.25 4.55 4.09; C -0.58 3.24 4.56; C -0.52 2.37 3.50"}}], "denser_layers": "The search stopped once further copies bound over 3.5 eV more weakly than a lone one on PET-MAD. Beyond 10 in the cell further copies bind over 3.5 eV more weakly than a lone one in rev-vdW-DF2, so those rows are forced packings. A real layer may saturate well before that.", "lower_structures": ["In rev-vdW-DF2, with 12 in the cell, a start in which a copy rose out of contact with the slab ended 3.03 eV a cell lower, so that layer is at best metastable."], "whether_the_methods_agree_on_further_copies": {"margin_eV": 0.05, "on_each_member's_sign": {"agree": 10, "disagree": 0}, "on_each_pair's_order": {"agree": 41, "disagree": 3, "too_close_to_tell": 1}}, "run_times": ["a search for a fragment's layers with the learned potential PET-MAD (264 atoms): 11,081 s on 16 vCPUs (AMD EPYC).", "anneals by molecular dynamics, and relaxations with a learned potential, and not DFT, 10 runs (154 to 264 atoms): 46 to 141 s each on one shared H100.", "relaxations with a learned potential, and not DFT, 10 runs (154 to 264 atoms): 2 to 4 s each on one shared H100.", "rev-vdW-DF2 relaxation of a slab in our DFT code, 42 runs (144 to 264 atoms): 128 to 3,186 s each on 16 vCPUs (AMD EPYC, Intel Xeon).", "a run of our DFT code that needed more memory, 5 runs (154 to 194 atoms): 390 to 1,250 s each on 16 vCPUs (AMD EPYC, Intel Xeon).", "rev-vdW-DF2 single point on a slab in our DFT code, with a search for lower electronic states, 10 runs (154 to 264 atoms): 261 to 1,002 s each on 32 vCPUs (AMD EPYC, Intel Xeon).", "r²SCAN+rVV10 single point on a slab in our DFT code, with a search for lower electronic states, 6 runs (144 to 194 atoms): 368 to 896 s each on 16 vCPUs (AMD EPYC, Intel Xeon).", "optB88-vdW single point on a slab in our DFT code, with a search for lower electronic states, 6 runs (144 to 194 atoms): 102 to 256 s each on 16 vCPUs (AMD EPYC, Intel Xeon).", "RPBE single point on a slab in our DFT code, with a search for lower electronic states, 6 runs (144 to 194 atoms): 76 to 352 s each on 16 vCPUs (AMD EPYC, Intel Xeon).", "rev-vdW-DF2 single point on a slab in our DFT code, with a search for lower electronic states, 2 runs (144 atoms): 99 to 707 s each on 16 vCPUs (AMD EPYC, Intel Xeon).", "r²SCAN+rVV10 single point on a slab in our DFT code, with a search for lower electronic states, 5 runs (204 to 264 atoms): 202 to 542 s each on 32 vCPUs (AMD EPYC, Intel Xeon).", "optB88-vdW single point on a slab in our DFT code, with a search for lower electronic states, 5 runs (204 to 264 atoms): 71 to 113 s each on 32 vCPUs (AMD EPYC, Intel Xeon).", "RPBE single point on a slab in our DFT code, with a search for lower electronic states, 5 runs (204 to 264 atoms): 65 to 271 s each on 32 vCPUs (AMD EPYC, Intel Xeon)."]}